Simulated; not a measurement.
{"formula": "Ba2OI2", "space_group": "Ibam", "property": "large polarons", "method": {"name": "r²SCAN+rVV10, by Fröhlich's model and Feynman's solution of it, from the band masses, the Born charges and the vibrations at Γ, with the response to a field in r²SCAN", "program": "dft", "known_error": "In our tests on six simple semiconductors and halides, the electrons' coupling lay within 20% of the value that follows from measurements in five (listed by Devreese, arXiv:cond-mat/0004497) and was half of it in CuCl (whose measured phonon we took from memory), and holes, edges of d or f bands and compounds of Pb, Bi or Po weren't tested."}, "notes": ["Spin–orbit coupling is left out. Where an edge is made of the levels of I, other than s levels, it can change that carrier's mass severalfold, and the other values change with the mass.", "Masses are in electron masses, at the polar phonons' energy from each band edge, and α is the Fröhlich coupling. The model leaves out short-range forces, which can trap a carrier whatever its α.", "Here k is in the reciprocal vectors of the cell that is given.", "The remaining notes are on the crystal's structure and ground state.", "The gap in r²SCAN+rVV10 is typically 20 to 30% too narrow, by our tests.", "With spin–orbit coupling a gap in r²SCAN+rVV10 is usually too narrow, so it needn't be nearer the real one than the gap without."], "values": {"electron_frohlich_coupling": 2.81, "electron_polaron_binding_meV": 72, "electron_polaron_mass_m_e": 0.94, "hole_frohlich_coupling": null, "hole_polaron_binding_meV": null, "hole_polaron_mass_m_e": null, "mean_longitudinal_polar_phonon_meV": 25}, "structure": {"cell": {"a": 7.445, "b": 14.012, "c": 6.794}, "sites": [["Ba", "8j", 0.174, 0.094, 0], ["O", "4a", 0, 0, 0.25], ["I", "8j", 0.1607, 0.3499, 0]], "relaxed_in": "r²SCAN+rVV10", "starting_structure": "a calculated one from the Materials Project"}, "ground_state": {"method": "r²SCAN+rVV10", "program": "dft", "energy_above_hull_meV_per_atom": 0, "magnetic_order": "none"}, "notes_on_the_results": {"notes": ["ε∞ is 3.72 and ε₀ is 8.80, and 1/ε∞ − 1/ε₀, as a mean over directions, is 0.155. The longitudinal polar modes that screen most lie between 11 and 47 meV. One mean stands for them only roughly.", "Electrons, at the zone-boundary point k = (0, 1, 0): the conductivity mass is 0.52, and α uses ⟨√m⟩² = 0.53. Summed over the polar modes, α is 2.81, and with a mean phonon of 25 meV the length √(ħ/2mω) is 17.1 Å. The polaron is bound by 72.0 meV, and its mass is 0.94.", "Holes, at Γ: the conductivity mass is 1.4, and α uses ⟨√m⟩² = 1.5. Summed over the polar modes, α is 4.65, and with a mean phonon of 25 meV the length √(ħ/2mω) is 10.1 Å. The polaron is bound by 124 meV, and its mass is 5.7. None of these numbers for the holes counts as a value, since in r²SCAN+rVV10 another valley at a point near k = (0.6, 0, 0), or a flat stretch of the band, lies within 0.05 eV of their edge, and the model leaves that out."]}, "run_times": {"this_property": ["r²SCAN+rVV10 finite-difference Γ-point phonons with their ground state (10 atoms, 32 k-points): 41 s on 16 vCPUs (AMD EPYC).", "r²SCAN DFPT permittivity and Born charges with their ground state (10 atoms, 32 k-points, further k-points of its own for the field's response): 14 s on 16 vCPUs (AMD EPYC).", "r²SCAN+rVV10 single point with band energies, 2 runs (10 atoms, 32 k-points, bands at 56 k-points): 10 s each on 16 vCPUs (AMD EPYC).", "r²SCAN+rVV10 single point with band energies, 2 runs (10 atoms, 32 k-points, bands at 11 k-points): 12 s each on 4 vCPUs (AMD EPYC).", "Together these used 22 vCPU-minutes."]}}